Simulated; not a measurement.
{"material": "amorphous Al₆₂Zr₃₈ oxide", "family": "amorphous high-κ oxides", "design": {"base": "Al", "second": "Zr", "second_percent": 38, "third": null, "third_percent": 0, "fourth": null, "fourth_percent": 0, "nitrogen": 0}, "nominal_atomic_percent": {"Al": 23.05, "O": 62.83, "Zr": 14.13}, "method": "One cell of this glass, which learned potentials quenched from the melt and DFT then relaxed. One cell's values scatter about the glass's. Springs kept the hot anions from pairing. So fast a quench leaves more disorder than a real glass has, and the composition may really crystallise or unmix. VASP then calculated the cells in r²SCAN+rVV10 at one k-point, without spin. A cell counts as relaxed if no force is over 0.15 eV/Å. A learned potential proposes how the ions follow a strain or a field, and directions in which it slides are pinned. That can leave one cell's modulus a fifth too high. The moduli are Voigt's averages, an upper bound. Neighbours are counted within 1.32 times the cation's usual distance to its three nearest anions, and their means are over the cations. The mean bond length averages each kind of bond's median. The formation energy is from the elements' crystals and molecules, whose runs had their own cutoff and k-meshes, with no correction. The electrons' responses are plain r²SCAN's. The spectrum is of independent electrons on a finer mesh, with the empty bands raised by HSE06's shift. Tauc's line is fitted where α is 30,000 to 200,000 per cm, and no gap is given where it ends well below the cells' lowest transitions. The index is at 633 nm, from ε∞ in a finite field, with that spectrum's dispersion.", "check_against_measurements": {"summary": "Against measurements on dense films and bulk glasses of oxides and oxynitrides, this method's mean error, and its root-mean-square error in a change, were: density 1% low and 5% (45 cases); Young's modulus 18% low and 21% (29 cases); index 1% high and 3% (34 cases); dielectric constant κ 3% low and 37% (76 cases); Tauc gap 13% low and 23% (31 cases, and 1 with no value). Over amorphous materials of all sorts, they were 1% high and 2% for 50 bond lengths, and 1% high and 13% for 53 coordination numbers. No formation energy or thermal conductivity was compared.", "properties": {"density": {"bar": "met", "least_change_taken_as_resolved": "12%"}, "Young's modulus": {"bar": "missed, with an error in a change of 21% (23% among films), against a bar of 11% and 64% for predicting no change", "least_change_taken_as_resolved": "26%"}, "refractive index": {"bar": "missed, with an error in a change of 4.1% among films, against a bar of 3.5% and 19% for predicting no change", "least_change_taken_as_resolved": "7%"}, "dielectric constant κ": {"bar": "missed, with an error in a change of 37% (45% among films), against a bar of 15% and 90% for predicting no change", "least_change_taken_as_resolved": "57%"}, "Tauc gap": {"bar": "missed, with an error in a change of 23%, against a bar of 9% and 39% for predicting no change", "least_change_taken_as_resolved": "26%"}, "mean bond length": {"bar": "missed, with an error in a change of 2.7% among films, against a bar of 2% and 22% for predicting no change", "least_change_taken_as_resolved": "4%"}, "mean coordination number": {"bar": "missed, with an error in a change of 13% (15% among films), against a bar of 10% and 69% for predicting no change", "least_change_taken_as_resolved": "17%"}}}, "known_limit": "In the comparison with measurements, five of nine films with much La or Zr had a calculated κ of 1.6 to 1.8 times the measured one, though two of LaLuO₃ had a third too little. So a rise in κ that comes from adding either may not be real.", "atoms_in_the_cell": {"Al": 22, "O": 61, "Zr": 14}, "density_g_per_cm3": 4.233, "youngs_modulus_gpa": 139.733, "mean_coordination": 5.417, "mean_bond_length_angstrom": 1.966, "formation_energy_ev_per_atom": -3.418, "static_dielectric_constant": 12.437, "refractive_index": 1.898, "tauc_gap_ev": 5.438, "bulk_modulus_gpa": 126.676, "shear_modulus_gpa": 53.084, "electronic_dielectric_constant": 3.516, "hse06_gap_between_levels_at_gamma_ev": 5.274, "failures": [], "structure_from_the_learned_potential": {"cubic_cell_side_angstrom": 10.374, "positions_angstrom": {"Al": [[4.021, 10.266, 6.955], [2.777, 8.303, 3.747], [6.906, 6.348, 9.74], [3.502, 6.434, 10.076], [6.232, 8.313, 7.457], [9.478, 4.89, 0.191], [9.171, 2.588, 8.233], [6.795, 1.97, 3.937], [9.684, 4.06, 3.58], [5.078, 5.701, 7.144], [8.774, 9.154, 2.873], [9.69, 1.073, 5.493], [1.302, 2.218, 2.928], [3.833, 3.221, 4.485], [2.469, 0.469, 4.83], [0.214, 7.287, 9.825], [2.23, 5.136, 2.273], [3.175, 3.23, 0.568], [0.285, 6.992, 2.581], [6.426, 0.816, 7.78], [1.107, 9.958, 1.711], [9.773, 5.715, 7.305]], "O": [[4.489, 8.196, 3.242], [6.423, 6.687, 8.118], [9.664, 3.307, 9.793], [9.32, 7.438, 3.733], [5.591, 3.035, 4.648], [6.953, 9.615, 8.386], [0.649, 5.262, 3.496], [9.408, 0.884, 9.491], [6.594, 8.106, 5.743], [3.273, 1.359, 6.264], [9.202, 9.94, 6.797], [0.365, 1.182, 1.844], [7.669, 4.94, 0.085], [0.932, 0.091, 5.556], [9.303, 3.914, 1.835], [4.904, 3.335, 1.212], [2.813, 1.908, 3.808], [7.48, 2.171, 7.711], [0.64, 8.274, 7.411], [6.426, 6.055, 2.83], [5.441, 6.04, 0.385], [9.724, 8.79, 9.554], [7.144, 1.495, 10.299], [7.06, 8.52, 3.156], [10.313, 8.687, 1.968], [3.786, 6.511, 6.023], [5.403, 3.922, 7.493], [8.318, 0.036, 1.647], [5.757, 0.207, 6.224], [7.197, 2.594, 2.312], [5.819, 0.657, 3.302], [3.841, 6.036, 8.402], [2.993, 5.124, 0.695], [3.345, 4.684, 3.593], [8.039, 1.984, 5.136], [3.064, 3.866, 5.964], [9.175, 10.048, 4.307], [0.01, 6.253, 0.972], [2.732, 3.027, 9.262], [10.295, 1.778, 7.164], [5.706, 9.737, 0.644], [0.075, 2.569, 4.162], [1.666, 7.686, 5.074], [1.734, 9.896, 0.101], [4.729, 0.998, 8.399], [3.619, 9.478, 5.224], [1.922, 7.198, 9.411], [4.509, 8.656, 7.746], [6.328, 5.507, 5.827], [8.978, 6.848, 6.194], [8.898, 4.17, 7.226], [2.503, 9.876, 8.021], [1.115, 5.687, 6.842], [3.942, 8.045, 0.387], [2.134, 9.849, 3.156], [2.112, 6.985, 2.645], [1.848, 3.395, 1.788], [9.624, 6.013, 9.038], [3.737, 1.247, 0.688], [7.415, 7.751, 0.305], [8.289, 4.638, 4.455]], "Zr": [[2.19, 5.577, 5.175], [0.338, 10.236, 8.142], [8.005, 9.687, 10.131], [3.692, 2.826, 7.634], [6.454, 4.502, 1.651], [7.529, 6.596, 4.592], [10.091, 8.553, 5.577], [5.694, 1.286, 1.281], [7.195, 3.674, 6.204], [9.007, 1.981, 0.938], [5.642, 9.393, 4.497], [3.599, 9.919, 9.902], [2.569, 7.574, 7.471], [5.651, 7.81, 1.573]]}}, "structure_relaxed_by_dft": {"cubic_cell_side_angstrom": 10.375, "positions_angstrom": {"Al": [[4.026, 10.278, 6.957], [2.784, 8.305, 3.751], [6.9, 6.354, 9.739], [3.505, 6.429, 10.076], [6.239, 8.322, 7.461], [9.483, 4.891, 0.186], [9.18, 2.582, 8.231], [6.803, 1.981, 3.928], [9.68, 4.061, 3.572], [5.075, 5.696, 7.136], [8.77, 9.151, 2.878], [9.691, 1.063, 5.5], [1.3, 2.209, 2.927], [3.835, 3.219, 4.49], [2.477, 0.475, 4.835], [0.222, 7.29, 9.82], [2.227, 5.131, 2.272], [3.167, 3.222, 0.567], [0.281, 6.993, 2.582], [6.427, 0.825, 7.803], [1.108, 9.955, 1.703], [9.783, 5.711, 7.298]], "O": [[4.495, 8.196, 3.26], [6.414, 6.694, 8.119], [9.655, 3.309, 9.786], [9.316, 7.434, 3.728], [5.592, 3.035, 4.646], [6.963, 9.62, 8.387], [0.646, 5.263, 3.494], [9.401, 0.889, 9.497], [6.596, 8.106, 5.749], [3.286, 1.37, 6.252], [9.204, 9.94, 6.805], [0.364, 1.177, 1.84], [7.674, 4.957, 0.084], [0.933, 0.086, 5.536], [9.313, 3.913, 1.824], [4.898, 3.328, 1.197], [2.812, 1.912, 3.81], [7.488, 2.177, 7.715], [0.634, 8.269, 7.425], [6.417, 6.059, 2.824], [5.431, 6.042, 0.377], [9.726, 8.792, 9.566], [7.134, 1.48, 10.296], [7.06, 8.522, 3.161], [10.314, 8.691, 1.977], [3.798, 6.519, 6.018], [5.404, 3.916, 7.489], [8.312, 0.031, 1.657], [5.763, 0.208, 6.239], [7.195, 2.601, 2.301], [5.83, 0.661, 3.308], [3.839, 6.031, 8.397], [2.989, 5.122, 0.694], [3.346, 4.68, 3.595], [8.041, 1.981, 5.135], [3.06, 3.878, 5.965], [9.167, 10.037, 4.32], [0.007, 6.26, 0.97], [2.715, 3.021, 9.265], [10.307, 1.761, 7.169], [5.693, 9.737, 0.644], [0.07, 2.571, 4.153], [1.678, 7.692, 5.084], [1.72, 9.899, 0.082], [4.728, 1.001, 8.407], [3.622, 9.482, 5.233], [1.931, 7.203, 9.41], [4.514, 8.666, 7.754], [6.328, 5.501, 5.826], [8.984, 6.841, 6.192], [8.919, 4.162, 7.215], [2.509, 9.886, 8.014], [1.122, 5.689, 6.836], [3.928, 8.039, 0.402], [2.148, 9.851, 3.144], [2.111, 6.983, 2.657], [1.85, 3.388, 1.795], [9.644, 6.01, 9.032], [3.721, 1.241, 0.688], [7.406, 7.752, 0.311], [8.283, 4.635, 4.443]], "Zr": [[2.192, 5.582, 5.164], [0.343, 10.226, 8.166], [7.997, 9.686, 10.143], [3.681, 2.837, 7.637], [6.444, 4.508, 1.641], [7.523, 6.593, 4.588], [10.095, 8.555, 5.583], [5.685, 1.289, 1.286], [7.204, 3.673, 6.203], [9.009, 1.98, 0.931], [5.65, 9.402, 4.506], [3.597, 9.911, 9.901], [2.578, 7.573, 7.463], [5.641, 7.813, 1.581]]}}, "run_times": ["melt and quench on the learned potential PET-MAD-S 1.6 (with VASP's single points, to correct its pressure), 6 runs (97 to 102 atoms): 4,311 to 9,813 s each on 4 vCPUs (AMD EPYC).", "r²SCAN+rVV10 relaxation in VASP, 6 runs (97 to 102 atoms): 277 to 813 s each on 16 vCPUs (AMD EPYC).", "r²SCAN response to a field in VASP, 4 runs (97 to 102 atoms): 607 to 1,801 s each on 16 vCPUs (AMD EPYC, Intel Xeon).", "r²SCAN+rVV10 force constants in VASP, 4 runs (97 to 102 atoms): 388 to 607 s each on 16 vCPUs (AMD EPYC).", "r²SCAN+rVV10 elastic constants in VASP, 6 runs (97 to 102 atoms): 540 to 832 s each on 16 vCPUs (AMD EPYC, Intel Xeon).", "HSE06 levels in VASP, 4 runs (97 to 102 atoms): 161 to 235 s each on 16 vCPUs (AMD EPYC).", "r²SCAN optical spectrum in VASP, 4 runs (97 to 102 atoms): 603 to 843 s each on 16 vCPUs (AMD EPYC)."]}